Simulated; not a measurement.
{"formula": "C12H9BrN2", "space_group": "P-1", "property": "electric field gradients and quadrupole couplings", "method": {"name": "r²SCAN+rVV10", "program": "dft", "known_error": "In our tests on 74 crystals, 83 quadrupole couplings of various elements lay typically 10% from the measured ones, and within 25% four times in five, though small ones can be far off."}, "notes": ["The gradients are for atoms at rest. Vzz is the tensor's principal value of largest size. A coupling is the size of eQVzz/h, for the isotope's tabulated quadrupole moment Q (Stone, IAEA, INDC(NDS)-0833, 2021). A site's number counts its element's sites in the structure's order.", "Our tests had no ²H, and no ¹⁴N in a molecule. Where water or a CH₃, NH₃ or NH₄ group turns, a measured coupling is an average, and can be far smaller."], "caution": "Some of these results are doubtful; see the notes after them.", "values": {"sites": {"C1": {"Vzz_1e21_V_per_m2": -2.99, "asymmetry": 0.7}, "C2": {"Vzz_1e21_V_per_m2": 4.07, "asymmetry": 0.14}, "C3": {"Vzz_1e21_V_per_m2": -2.92, "asymmetry": 0.65}, "C4": {"Vzz_1e21_V_per_m2": 2.61, "asymmetry": 0.55}, "C5": {"Vzz_1e21_V_per_m2": 3.4, "asymmetry": 0.16}, "C6": {"Vzz_1e21_V_per_m2": 3.92, "asymmetry": 0.2}, "C7": {"Vzz_1e21_V_per_m2": 2.39, "asymmetry": 0.81}, "C8": {"Vzz_1e21_V_per_m2": 2.43, "asymmetry": 0.55}, "C9": {"Vzz_1e21_V_per_m2": 2.52, "asymmetry": 0.77}, "C10": {"Vzz_1e21_V_per_m2": 3.14, "asymmetry": 0.39}, "C11": {"Vzz_1e21_V_per_m2": 3.58, "asymmetry": 0.17}, "C12": {"Vzz_1e21_V_per_m2": 2.82, "asymmetry": 0.42}, "H1": {"Vzz_1e21_V_per_m2": 2.79, "asymmetry": 0.03, "isotope": "2H", "quadrupole_coupling_size_MHz": 0.193, "highest_NQR_line_MHz": 0.146}, "H2": {"Vzz_1e21_V_per_m2": 2.8, "asymmetry": 0.07, "isotope": "2H", "quadrupole_coupling_size_MHz": 0.194, "highest_NQR_line_MHz": 0.148}, "H3": {"Vzz_1e21_V_per_m2": 2.62, "asymmetry": 0.05, "isotope": "2H", "quadrupole_coupling_size_MHz": 0.181, "highest_NQR_line_MHz": 0.138}, "H4": {"Vzz_1e21_V_per_m2": 2.75, "asymmetry": 0.06, "isotope": "2H", "quadrupole_coupling_size_MHz": 0.19, "highest_NQR_line_MHz": 0.146}, "H5": {"Vzz_1e21_V_per_m2": 2.11, "asymmetry": 0.2, "isotope": "2H", "quadrupole_coupling_size_MHz": 0.146, "highest_NQR_line_MHz": 0.116}, "H6": {"Vzz_1e21_V_per_m2": 2.91, "asymmetry": 0.07, "isotope": "2H", "quadrupole_coupling_size_MHz": 0.201, "highest_NQR_line_MHz": 0.154}, "H7": {"Vzz_1e21_V_per_m2": 2.82, "asymmetry": 0.07, "isotope": "2H", "quadrupole_coupling_size_MHz": 0.195, "highest_NQR_line_MHz": 0.15}, "H8": {"Vzz_1e21_V_per_m2": 2.71, "asymmetry": 0.06, "isotope": "2H", "quadrupole_coupling_size_MHz": 0.187, "highest_NQR_line_MHz": 0.143}, "H9": {"Vzz_1e21_V_per_m2": 2.89, "asymmetry": 0.06, "isotope": "2H", "quadrupole_coupling_size_MHz": 0.2, "highest_NQR_line_MHz": 0.153}, "N1": {"Vzz_1e21_V_per_m2": 2.33, "asymmetry": 0.36, "isotope": "14N", "quadrupole_coupling_size_MHz": 1.15, "highest_NQR_line_MHz": 0.967}, "N2": {"Vzz_1e21_V_per_m2": -10.2, "asymmetry": 0.43, "isotope": "14N", "quadrupole_coupling_size_MHz": 5.04, "highest_NQR_line_MHz": 4.32}, "Br": {"Vzz_1e21_V_per_m2": 4.9, "asymmetry": 0.22, "Vzz_axis": "towards a neighbouring H", "isotope": "79Br", "quadrupole_coupling_size_MHz": 36.6, "highest_NQR_line_MHz": 18.4}}}, "structure": {"cell": {"a": 5.605, "b": 7.591, "c": 12.115, "alpha": 74.08, "beta": 85.83, "gamma": 87.04}, "sites": [["C", "2i", 0.011, 0.2587, 0.2077], ["C", "2i", 0.0449, 0.7721, 0.9791], ["C", "2i", 0.0684, 0.2809, 0.3942], ["C", "2i", 0.0887, 0.2917, 0.0911], ["C", "2i", 0.0924, 0.7874, 0.3759], ["C", "2i", 0.13, 0.2961, 0.5844], ["C", "2i", 0.1532, 0.8093, 0.5667], ["C", "2i", 0.2096, 0.3314, 0.4712], ["C", "2i", 0.2054, 0.8373, 0.7474], ["C", "2i", 0.2306, 0.8404, 0.4489], ["C", "2i", 0.255, 0.8713, 0.9362], ["C", "2i", 0.3344, 0.9032, 0.8235], ["H", "2i", 0.0131, 0.2539, 0.9307], ["H", "2i", 0.1532, 0.8073, 0.2863], ["H", "2i", 0.2375, 0.3326, 0.6456], ["H", "2i", 0.2505, 0.3662, 0.0583], ["H", "2i", 0.2882, 0.3943, 0.2497], ["H", "2i", 0.3526, 0.9197, 0.9953], ["H", "2i", 0.3769, 0.3979, 0.4386], ["H", "2i", 0.3984, 0.9088, 0.4206], ["H", "2i", 0.4926, 0.9811, 0.7893], ["N", "2i", 0.1372, 0.3134, 0.2818], ["N", "2i", 0.2845, 0.8658, 0.6376], ["Br", "2i", 0.4575, 0.3987, 0.8152]], "relaxed_in": "r²SCAN+rVV10", "starting_structure": "a measured one from the Crystallography Open Database"}, "ground_state": {"method": "r²SCAN+rVV10", "program": "dft", "energy_above_hull_meV_per_atom": 219, "magnetic_order": "none"}, "notes_on_the_results": {"notes": ["By Löwdin's projections, Br's p orbital along the axis of Vzz holds 1.84 electrons, and the two across it 1.93 each on average. These counts move charge from anions to cations, so they compare only between sites with like neighbours, and to about 0.03 electron. In our tests an imbalance of under 0.2 electron followed the gradient poorly.", "Where the asymmetry is near 1, Vzz's sign and axis say little.", "The remaining notes are on the crystal's structure and ground state.", "Its volume ends 5% smaller than in the measured structure from which it began. The calculation leaves out thermal and zero-point expansion.", "In our tests on crystals of molecules, so narrow a gap in r²SCAN+rVV10 was typically 25 to 40% narrower than HSE06's, which may itself be too narrow."]}, "run_times": {"this_property": ["r²SCAN+rVV10 single point with electric field gradients (48 atoms, 96 k-points): 23 s on 16 vCPUs (AMD EPYC).", "r²SCAN+rVV10 single point (48 atoms, 96 k-points): 32 s on 16 vCPUs (AMD EPYC).", "Together these used 15 vCPU-minutes."]}}